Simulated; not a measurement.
{"film": "amorphous In–Ga–Zn oxide (In:Ga:Zn = 4:2:3)", "defect": "none", "method": "Plane-wave PAW DFT in VASP 6.6.1, with the potentials In_d, Ga_d_GW, Zn, O and H, at 450 eV, in a periodic amorphous cell of about 72 metal atoms, made self-consistent at the one k-point (¼, ¼, ¼). Each run begins with a rough one in PBEsol, which in a charged cell gives a BRMIX warning, as it starts from neutral atoms. Every run is a single point at a structure that r²SCAN relaxed in our DFT code, in a cell that a learned potential had quenched. r²SCAN and LAK are meta-GGAs, and HSE06 is a screened hybrid. A quadrupole coupling, as NMR sees it, is C_Q = eQV_zz/h, where V_zz is the largest principal value in size of the electric field gradient at the nucleus, with the atoms at rest and no spin. η is that tensor's asymmetry, from 0 to 1, and near 1 the sign of C_Q means little. Q is 2.85783 for ²H, −25.58 for ¹⁷O, 772 for ¹¹⁵In, 107 for ⁷¹Ga and 122 for ⁶⁷Zn, in mb (Pyykkö, Mol. Phys. 116, 1328, 2018), the last good to 8%. The cores are frozen, so their polarisation is left out. Semicore r²SCAN frees the s and p shells under the metals' d shells, with their _sv_GW potentials at 520 eV. In, Ga and Zn count as bonded to O within 2.65, 2.35 and 2.5 Å, and to H within 2.45, 2.2 and 2.25, and H to O within 1.3.", "film's_making": "The film is modelled by 6 cubic, periodic and stoichiometric cells of 168 atoms, with no surface and no hydrogen of their own. A learned potential cooled each from a melt, at 10 K/ps from 1,900 to 700 K, at no pressure. 2 more of this film's cells were dropped for beginning to crystallise. r²SCAN relaxed the cells to zero pressure, though a cube keeps a shear stress of about 1 GPa, and aged them: it put a vacancy (neutral, and +2) or a proton at each O, or a hydride beside each metal atom, relaxed, undid that and relaxed again, and kept any form that was over 0.04 eV lower with no O–O or metal–metal bond. A wider search can still find lower ones. A sputtered or ALD film isn't made so, and its structure may differ.", "known_errors": "Against PySCF's r²SCAN with all electrons in 11 small molecules, the gradients at In, Ga and Zn were on average 10 to 12% too small with the usual potentials, and 2 to 4% with semicore ones, which free the next s and p shells. With either they were about 4% too small at O, and 3% too large at H. In four cells of amorphous InGaZnO₄, semicore potentials raised In's by 10%, Ga's by 9% and Zn's by 4%. No value here is corrected for that. In five defects' cells with the usual potentials, a cutoff of 600 eV or four k-points moved an element's in r²SCAN by under 1% on average. No larger cell was tried, and no second code has repeated a film.", "lab_check": "Against seven measured couplings of Zn, Ga and O in crystalline oxides and hydroxides, r²SCAN's median miss was 20%, which misses our bar of 15%, LAK's 20% and HSE06's 18%. r²SCAN's were 20 to 26% too small at three Ga, 43% at the one Zn, and up to 17% too large at three O. With semicore potentials, which we tried afterwards, its median miss was 18%. We found none at In or H, or in a film.", "summary_of": "Quadrupole couplings", "density_g/cm³": 6.04, "cells": 6, "the mean size of ¹¹⁵In's C_Q over a cell's atoms, in MHz": {"values": 6, "mean": {"r²SCAN": 198, "LAK": 196, "HSE06": 209, "semicore r²SCAN": 216}, "standard_deviation": {"r²SCAN": 9, "LAK": 9, "HSE06": 10, "semicore r²SCAN": 9}, "least": {"r²SCAN": 182, "LAK": 180, "HSE06": 192, "semicore r²SCAN": 200}, "most": {"r²SCAN": 209, "LAK": 207, "HSE06": 221, "semicore r²SCAN": 226}}, "the mean size of ¹⁷O's C_Q over a cell's atoms, in MHz": {"values": 6, "mean": {"r²SCAN": 3.44, "LAK": 3.22, "HSE06": 3.59, "semicore r²SCAN": 3.43}, "standard_deviation": {"r²SCAN": 0.12, "LAK": 0.1, "HSE06": 0.12, "semicore r²SCAN": 0.12}, "least": {"r²SCAN": 3.32, "LAK": 3.11, "HSE06": 3.46, "semicore r²SCAN": 3.32}, "most": {"r²SCAN": 3.61, "LAK": 3.38, "HSE06": 3.77, "semicore r²SCAN": 3.61}}, "the mean size of ⁶⁷Zn's C_Q over a cell's atoms, in MHz": {"values": 6, "mean": {"r²SCAN": 21.5, "LAK": 21.9, "HSE06": 22.2, "semicore r²SCAN": 22.3}, "standard_deviation": {"r²SCAN": 1.8, "LAK": 1.9, "HSE06": 1.8, "semicore r²SCAN": 1.9}, "least": {"r²SCAN": 19.5, "LAK": 19.9, "HSE06": 20.1, "semicore r²SCAN": 20.0}, "most": {"r²SCAN": 23.9, "LAK": 24.3, "HSE06": 24.5, "semicore r²SCAN": 24.7}}, "the mean size of ⁷¹Ga's C_Q over a cell's atoms, in MHz": {"values": 6, "mean": {"r²SCAN": 15.4, "LAK": 15.5, "HSE06": 16.1, "semicore r²SCAN": 16.8}, "standard_deviation": {"r²SCAN": 1.3, "LAK": 1.3, "HSE06": 1.3, "semicore r²SCAN": 1.5}, "least": {"r²SCAN": 13.9, "LAK": 13.9, "HSE06": 14.4, "semicore r²SCAN": 15.1}, "most": {"r²SCAN": 17.7, "LAK": 17.7, "HSE06": 18.3, "semicore r²SCAN": 19.4}}}